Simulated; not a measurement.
{"formula": "PtIn6Ge2O9", "space_group": "Fm-3m", "property": "point defect", "of": {"defect": "O vacancy", "site": ["O", "4b", 0.5, 0.5, 0.5]}, "method": {"name": "HSE06 supercell at one k-point, with the atoms held where r²SCAN left them after a search in PBEsol, and corrected for its size", "program": "VASP 6.6.1, with our DFT code for the band gap and the permittivities, and pydefect 0.10.1 for the correction", "known_error": "Seven anion vacancies' levels were 0.5 eV from measured ones on average."}, "notes": ["In such a compound of Pt, HSE06's gap may be too wide as well as too narrow, and the levels' depths err with it.", "The remaining notes are on the crystal's structure and ground state.", "The gap of an oxide of Zn, Cd, In or tetravalent Sn in r²SCAN is often half the real one."], "caution": "Some of these results are doubtful; see the notes after them.", "values": {"host_band_gap_eV": 2.55, "stable_charges": [2, 1, 0], "further_charges_may_be_stable": true, "transition_levels": [{"charges": "+2/+1", "above_valence_band_eV": 1.66, "below_conduction_band_eV": 0.88}, {"charges": "+1/0", "above_valence_band_eV": 1.99, "below_conduction_band_eV": 0.55}]}, "structure": {"cell": {"a": 10.1}, "sites": [["Pt", "4a", 0, 0, 0], ["In", "24e", 0.2615, 0, 0], ["Ge", "8c", 0.25, 0.25, 0.25], ["O", "4b", 0.5, 0.5, 0.5], ["O", "32f", 0.3504, 0.3504, 0.3504]], "relaxed_in": "r²SCAN", "starting_structure": "a measured one from the Crystallography Open Database"}, "ground_state": {"method": "r²SCAN", "program": "our DFT code", "energy_above_hull_meV_per_atom": 0, "magnetic_order": "none"}, "notes_on_the_results": {"notes": ["Charges from +2 to 0 were calculated, in a supercell of 72 atoms whose images lie 10.1 Å apart. There, at one mean-value k-point, away from Γ, VASP relaxed six defect structures with PBEsol, and then, with r²SCAN, the best at each charge that the defect held. A relaxation stops, often at its first step in the second functional, once it is predicted to gain under 4 meV more in the first or 8 meV in the second, and that gain is counted. One that runs out of steps may have up to 50 meV left. The size correction (after Kumagai and Oba) uses a static permittivity of 18.4. Of two sites it is on the one that is lowest at a charge of +2, by 1.87 eV in PBEsol. Its other charges were started only there, and on another site its levels may differ.", "VASP then ran HSE06 on three of the defect's structures and on the perfect cell, with the atoms held. Those are the states that were stable in r²SCAN or might become so, and the hybrid hasn't tested any other charge. The valence-band top is the perfect cell's highest level, moved by r²SCAN's step from its k-point to the true top, and the gap of 2.5 eV is HSE06's by our DFT code. These values leave out spin–orbit coupling, which narrows the ground state's gap by 0.09 eV.", "As the Fermi level rises through the gap, the defect's charge goes from +2 to +1, then 0. (+2/+1) lies 1.66 eV above the valence-band top and 0.88 eV below the conduction-band bottom. (+1/0) lies 1.99 eV above the valence-band top and 0.55 eV below the conduction-band bottom. No negative state was found to be stable in the gap.", "Counting from the valence-band top, the study from r²SCAN's energies, in the same gap, has (+2/+1) at 1.67 eV; (+1/0) at 1.98 eV.", "At a charge of +2, its 6 nearest In (at first 2.41 Å away) move about 0.1 Å outwards, and its 8 nearest O (at first 2.62 Å away) move about 0.15 Å inwards. At a charge of +1, with one unpaired electron, its 6 nearest In (at first 2.41 Å away) move about 0.1 Å outwards, and its 8 nearest O (at first 2.62 Å away) move about 0.1 Å inwards. At a charge of 0, its 6 nearest In (at first 2.41 Å away) move about 0.05 Å outwards, and its 8 nearest O (at first 2.62 Å away) move about 0.05 Å inwards.", "No run was made at a negative charge, since the search stops where PBEsol shows no level of the defect's own for more electrons, so such a state isn't ruled out."]}, "run_times": {"this_property": ["Our DFT code, r²SCAN single point (18 atoms, 4×4×4 k-mesh): 7 s on 4 vCPUs (AMD EPYC 9R45).", "Our DFT code, HSE06 single point with band energies (18 atoms, 4×4×4 k-mesh, bands at 1 k-point): 59 s on 16 vCPUs (AMD EPYC).", "Our DFT code, r²SCAN single point with band energies (18 atoms, 4×4×4 k-mesh, bands at 4 k-points): 13 s on 4 vCPUs (Intel Xeon Platinum 8259CL).", "Our DFT code, r²SCAN DFPT Γ-point phonons, permittivity and Born charges with their ground state (18 atoms, 4×4×4 k-mesh, further k-points of its own for the field's response): 40 s on 16 vCPUs (AMD EPYC).", "pydefect, finite-size charge corrections, 8 runs: 2 to 4 s each on 4 vCPUs (AMD EPYC), summing to 23 s.", "Its runs, timed or not, include those on the perfect crystal, and the semilocal search for the defect's structures."]}}